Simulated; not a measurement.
{"formula": "Hf2CuGa3", "space_group": "Cm", "property": "electric field gradients and quadrupole couplings", "method": {"name": "r²SCAN", "program": "dft", "known_error": "In our tests on 74 crystals, 83 quadrupole couplings of various elements lay typically 10% from the measured ones, and within 25% four times in five, though small ones can be far off."}, "notes": ["The gradients are for atoms at rest. Vzz is the tensor's principal value of largest size. A coupling is the size of eQVzz/h, for the isotope's tabulated quadrupole moment Q (Stone, IAEA, INDC(NDS)-0833, 2021). A site's number counts its element's sites in the structure's order.", "Spin–orbit coupling is left out, which can move the gradients at and beside Hf. In our tests it moved some heavy elements' by next to nothing, and Bi's in Bi₂Se₃ by over half."], "caution": "Some of these results are doubtful; see the notes after them.", "structure": {"cell": {"a": 9.849, "b": 4.072, "c": 6.477, "beta": 130.9}, "sites": [["Hf", "2a", 0, 0, 0], ["Hf", "2a", 0.0971, 0, 0.6017], ["Cu", "2a", 0.3816, 0, 0.1953], ["Ga", "2a", 0.388, 0, 0.5972], ["Ga", "2a", 0.6946, 0, 0.4135], ["Ga", "2a", 0.7198, 0, 0.0149]], "relaxed_in": "r²SCAN", "starting_structure": "a calculated one from the Materials Project"}, "values": {"sites": {"Hf1": {"Vzz_1e21_V_per_m2": -15.5, "asymmetry": 0.34, "isotope": "177Hf", "quadrupole_coupling_size_MHz": 1263, "highest_NQR_line_MHz": 267}, "Hf2": {"Vzz_1e21_V_per_m2": -14.9, "asymmetry": 0.02, "isotope": "177Hf", "quadrupole_coupling_size_MHz": 1211, "highest_NQR_line_MHz": 259}, "Cu": {"Vzz_1e21_V_per_m2": 1.98, "asymmetry": 0.44, "Vzz_axis": "along a", "isotope": "63Cu", "quadrupole_coupling_size_MHz": 10.5, "highest_NQR_line_MHz": 5.42}, "Ga1": {"Vzz_1e21_V_per_m2": 4.4, "asymmetry": 0.97, "isotope": "69Ga", "quadrupole_coupling_size_MHz": 18.2, "highest_NQR_line_MHz": 10.4}, "Ga2": {"Vzz_1e21_V_per_m2": 3.59, "asymmetry": 0.59, "isotope": "69Ga", "quadrupole_coupling_size_MHz": 14.8, "highest_NQR_line_MHz": 7.84}, "Ga3": {"Vzz_1e21_V_per_m2": 7.35, "asymmetry": 0.67, "isotope": "69Ga", "quadrupole_coupling_size_MHz": 30.4, "highest_NQR_line_MHz": 16.3}}}, "ground_state": {"method": "r²SCAN", "program": "dft", "energy_above_hull_meV_per_atom": 0, "magnetic_order": "none"}, "notes_on_the_results": {"notes": ["By Löwdin's projections, Cu's d orbitals hold 9.65 electrons, and dxy + dx²−y² − (dxz + dyz)/2 − dz² is −0.02, with z along the axis of Vzz. These counts move charge from anions to cations, so they compare only between sites with like neighbours, and to about 0.03 electron. A positive imbalance makes Vzz more positive, but uneven p orbitals, which aren't counted, often outweigh it.", "At Hf1, Hf2, Ga1, Ga2 and Ga3, a coarser mesh of k-points may change the gradient by up to a quarter, or by 0.04 × 10²¹ V/m² where it is small.", "Where the asymmetry is near 1, Vzz's sign and axis say little.", "The remaining notes are on the crystal's structure and ground state.", "Learned potentials relaxed some other structures of this formula and put them higher, and DFT didn't calculate them, so one may still be lower."]}, "run_times": {"this_property": ["r²SCAN single point with electric field gradients, 2 runs (6 atoms): 42 s (2,112 k-points) and 79 s (4,400 k-points) on 16 vCPUs (AMD EPYC).", "r²SCAN single point (6 atoms, 1,008 k-points): 1.7 min on 4 vCPUs (AMD EPYC).", "Together these used 39 vCPU-minutes."]}}